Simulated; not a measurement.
{"material": "P-6m2 WC(10-10) on P6₃/mmc AuSn(10-10)", "family": "joints between two conductors", "design": {"substrate": "AuSn", "film": "WC", "fit": 1}, "method": "One abrupt interface between two stoichiometric slabs in vacuum, at 0 K, with the film strained to the substrate. Indices are on the axes of each space group's standard setting. Each crystal was relaxed beforehand in r²SCAN+rVV10 in VASP. The learned potential PET-MAD ranked its faces and endings, and with D3 chose the arrangement, and but for magnetic metals and some other magnets set the film's thinning and inner displacements and each slab's far face, which DFT holds as they are. r²SCAN+rVV10 in our DFT code (PAW, 480 eV, dipole correction) relaxed up to 6 Å on each side of the interface, and the same atoms of each slab alone, for up to three pairs of endings. The values are those of the pair with the highest work of separation less the cost of its two cuts, which is the potential's less what the bare slabs gain in DFT.", "check_against_measurements": {"summary": "The works were compared with published values for 30 pairs. The 6 pairs of solid elements, whose values rest on estimated surface energies, were 0.27 J/m² off (root mean square), but the 24 of a metal on a carbide, nitride or boride, mostly measured as liquid drops and then raised by 28% (the median by which the solid metals' calculated surface energies exceed their liquids' measured surface tensions), were 1.3 J/m² too high on average, and their differences hardly beat predicting none (1.15 against 1.26 J/m²). The work functions of 41 faces, nearly all of elements, were 0.31 eV off, and 0.11 eV too low on average. Works between other compounds, and the distance, are unchecked. About a fifth of the library was added after this comparison: most of its magnets, ordered alloys and semimetals, every crystal of over 24 atoms, and those with Pr, Nd or a noble gas.", "properties": {"work of separation": {"bar": "missed, with an error in a change of 1.18 J/m², against a bar of 0.45 and 1.44 for predicting no change", "least_change_taken_as_resolved": "1.45 J/m²"}, "contact potential": {"bar": "missed, with an error in a change of 0.41 eV, against a bar of 0.30 and 0.82 for predicting no change", "least_change_taken_as_resolved": "0.45 eV"}}}, "warnings": ["Nothing tests how far the two crystals would react in time, or whether this interface could be grown. Other faces, endings or oxygen contents can give very different values."], "caution": "Some of these results are doubtful; see the notes after them.", "substrate": {"formula": "AuSn", "space_group": "P6_3/mmc", "lattice_lengths_A": [4.334, 4.334, 5.586], "face": "(10-10)", "cells_in_the_ending": 1, "outer_planes_before_relaxing": "Sn, Au₂ at 1.3 Å, Sn at 2.5 Å", "on_the_relaxed_bare_face": "each element's outermost atom lies at a depth of 0.0 Å for Sn and 1.2 Å for Au", "bare_work_function_eV": 4.37}, "film": {"formula": "WC", "space_group": "P-6m2", "lattice_lengths_A": [2.905, 2.905, 2.833], "face": "(10-10)", "cells_in_the_ending": 1, "outer_planes_before_relaxing": "C, W at 0.8 Å, C at 2.5 Å", "on_the_relaxed_bare_face": "each element's outermost atom lies at a depth of 0.0 Å for C and 0.6 Å for W", "note": "The lattice lengths are the unstrained crystal's, and the bare levels the strained film's.", "bare_work_function_eV": 5.51}, "fit": "6 cells of WC(10-10) on 2 of AuSn(10-10), with [0001] along [0001], in 48.4 Å² and 92 atoms; the film is strained by −0.5% and −1.4% in the plane and +0.6% along its normal", "values": {"work_of_separation_J_per_m2": 1.63, "shortest_distance_across_A": 2.18, "contact_potential_eV": 1.14}, "standard_errors": {}, "definitions": {"work_of_separation_J_per_m2": "The energy to part the interface into two relaxed slabs, with the film still strained.", "shortest_distance_across_A": "The shortest distance between an atom of the substrate and one of the film.", "contact_potential_eV": "The film's work function less the substrate's, on the bare faces that join."}, "search": ["the learned potential PET-MAD, with D3's dispersion, relaxed 32 placings, and has a work of separation of 1.44 J/m² for this one", "AuSn ends, before relaxing and in one cell of its face, in Sn, Au₂ at 1.3 Å, Sn at 2.5 Å", "WC ends, before relaxing and in one cell of its face, in C, W at 0.8 Å, C at 2.5 Å"], "other_endings": [], "bonding": "shortest distance across 2.18 Å (C–Sn, the film's atom first); contacts within 1.17 times their covalent radii and 0.7 Å of both atoms' shortest: C–Sn 4.1 per nm² at 2.18 Å, C–Au 2.1 per nm² at 2.23 Å", "structure": {"cell_A": [[0.0, 5.586, 0.0], [-8.669, 0.0, 0.0], [0.0, 0.0, 40.32]], "symbols": "Sn Au Au Sn Sn Au Au Sn Sn Au Au Sn Sn Au Au Sn Sn Au Au Sn Sn Au Au Sn Sn Au Au Sn Sn Au Au Sn W C W C W C W C W C W C W C W C W C W C W C W C W C W C W C W C W C W C W C W C W C W C W C W C W C W C W C W C W C W C", "substrate_atoms": 32, "positions_from_the_learned_potential_A": [[-4.31, 1.4, 7.11], [-2.15, 5.58, 8.26], [-2.15, 2.8, 8.25], [-8.65, 4.19, 9.36], [-2.17, 1.4, 10.75], [-4.33, 0.0, 11.91], [-4.33, 2.79, 11.91], [-2.17, 4.19, 13.16], [-4.33, 1.4, 14.41], [-2.15, 0.04, 15.61], [-2.12, 2.81, 15.69], [-8.67, 4.24, 16.85], [-2.0, 1.52, 18.23], [-4.34, 0.08, 19.03], [-4.34, 2.78, 19.12], [-2.26, 4.22, 20.26], [-8.65, 1.4, 7.11], [-6.48, 5.58, 8.26], [-6.48, 2.8, 8.25], [-4.32, 4.19, 9.36], [-6.5, 1.4, 10.75], [-8.67, 0.0, 11.91], [-8.67, 2.79, 11.91], [-6.5, 4.19, 13.16], [-8.67, 1.4, 14.41], [-6.52, 0.04, 15.61], [-6.55, 2.81, 15.69], [-4.33, 4.23, 16.66], [-6.67, 1.52, 18.23], [-0.0, 5.5, 19.28], [-0.0, 2.5, 20.45], [-6.41, 4.22, 20.26], [-4.34, 5.46, 33.21], [-2.9, 1.27, 32.47], [-2.89, 5.46, 30.76], [-4.34, 1.27, 29.9], [-4.34, 5.46, 28.22], [-2.89, 1.27, 27.37], [-2.89, 5.45, 25.68], [-4.33, 1.27, 24.84], [-4.33, 5.48, 23.12], [-2.89, 1.26, 22.51], [-1.45, 5.46, 33.21], [-0.01, 1.27, 32.47], [-0.0, 5.46, 30.76], [-1.45, 1.27, 29.9], [-1.45, 5.46, 28.22], [-8.67, 1.27, 27.37], [-8.67, 5.46, 25.68], [-1.44, 1.27, 24.84], [-1.45, 5.46, 23.14], [-8.67, 1.27, 22.44], [-7.23, 5.46, 33.21], [-5.79, 1.27, 32.47], [-5.78, 5.46, 30.76], [-7.23, 1.27, 29.9], [-7.22, 5.46, 28.22], [-5.78, 1.27, 27.37], [-5.78, 5.45, 25.68], [-7.22, 1.27, 24.84], [-7.22, 5.46, 23.14], [-5.78, 1.26, 22.51], [-4.34, 2.66, 33.21], [-2.9, 4.06, 32.47], [-2.89, 2.67, 30.76], [-4.34, 4.06, 29.9], [-4.34, 2.66, 28.22], [-2.89, 4.06, 27.37], [-2.89, 2.67, 25.68], [-4.33, 4.06, 24.82], [-4.33, 2.64, 23.1], [-2.87, 4.07, 22.37], [-1.45, 2.66, 33.21], [-0.01, 4.06, 32.47], [-0.0, 2.67, 30.76], [-1.45, 4.06, 29.9], [-1.45, 2.66, 28.22], [-8.67, 4.06, 27.37], [-8.67, 2.66, 25.68], [-1.44, 4.06, 24.83], [-1.44, 2.65, 23.13], [-8.67, 4.06, 22.43], [-7.23, 2.66, 33.21], [-5.79, 4.06, 32.47], [-5.78, 2.67, 30.76], [-7.23, 4.06, 29.9], [-7.22, 2.66, 28.22], [-5.78, 4.06, 27.37], [-5.78, 2.67, 25.68], [-7.23, 4.06, 24.83], [-7.22, 2.65, 23.12], [-5.79, 4.07, 22.37]], "relaxed_positions_A": [[-4.31, 1.4, 7.11], [-2.15, 5.58, 8.26], [-2.15, 2.8, 8.25], [-8.65, 4.19, 9.36], [-2.17, 1.4, 10.75], [-4.33, 0.0, 11.91], [-4.33, 2.79, 11.91], [-2.17, 4.19, 13.16], [-4.33, 1.4, 14.41], [-2.14, 0.04, 15.62], [-2.13, 2.8, 15.73], [-8.67, 4.24, 16.84], [-1.99, 1.53, 18.31], [-4.33, 0.07, 19.04], [-4.33, 2.79, 19.12], [-2.25, 4.18, 20.27], [-8.65, 1.4, 7.11], [-6.48, 5.58, 8.26], [-6.48, 2.8, 8.25], [-4.32, 4.19, 9.36], [-6.5, 1.4, 10.75], [-8.67, 0.0, 11.91], [-8.67, 2.79, 11.91], [-6.5, 4.19, 13.16], [-8.67, 1.4, 14.41], [-6.53, 0.04, 15.62], [-6.54, 2.8, 15.73], [-4.33, 4.25, 16.65], [-6.68, 1.52, 18.3], [0.0, 5.46, 19.28], [-0.0, 2.4, 20.55], [-6.42, 4.18, 20.27], [-4.34, 5.47, 33.19], [-2.9, 1.28, 32.45], [-2.89, 5.47, 30.74], [-4.34, 1.28, 29.88], [-4.34, 5.47, 28.19], [-2.89, 1.28, 27.35], [-2.89, 5.47, 25.66], [-4.33, 1.28, 24.83], [-4.33, 5.49, 23.12], [-2.89, 1.27, 22.51], [-1.45, 5.47, 33.19], [-0.01, 1.28, 32.45], [-0.0, 5.47, 30.74], [-1.45, 1.28, 29.88], [-1.45, 5.47, 28.19], [-8.67, 1.28, 27.35], [-8.67, 5.47, 25.67], [-1.44, 1.28, 24.84], [-1.45, 5.48, 23.14], [-8.67, 1.29, 22.49], [-7.23, 5.47, 33.19], [-5.79, 1.28, 32.45], [-5.78, 5.47, 30.74], [-7.23, 1.28, 29.88], [-7.22, 5.47, 28.19], [-5.78, 1.28, 27.35], [-5.78, 5.47, 25.66], [-7.22, 1.28, 24.84], [-7.22, 5.48, 23.14], [-5.78, 1.27, 22.51], [-4.34, 2.68, 33.19], [-2.9, 4.07, 32.45], [-2.89, 2.68, 30.74], [-4.34, 4.07, 29.88], [-4.34, 2.68, 28.19], [-2.89, 4.07, 27.35], [-2.89, 2.68, 25.67], [-4.33, 4.07, 24.8], [-4.33, 2.66, 23.11], [-2.88, 4.08, 22.36], [-1.45, 2.68, 33.19], [-0.01, 4.07, 32.45], [-0.0, 2.68, 30.74], [-1.45, 4.07, 29.88], [-1.45, 2.68, 28.19], [-8.67, 4.07, 27.35], [-8.67, 2.68, 25.67], [-1.45, 4.07, 24.83], [-1.45, 2.67, 23.15], [-8.67, 4.06, 22.46], [-7.23, 2.68, 33.19], [-5.79, 4.07, 32.45], [-5.78, 2.68, 30.74], [-7.23, 4.07, 29.88], [-7.22, 2.68, 28.19], [-5.78, 4.07, 27.35], [-5.77, 2.68, 25.67], [-7.22, 4.07, 24.83], [-7.22, 2.67, 23.15], [-5.79, 4.08, 22.36]], "largest_force_eV_per_A": 0.023}, "notes_on_the_results": {"warnings": ["The joined cell has rearranged, moving an atom of Au in AuSn by 1.2 Å, and another search could end elsewhere."]}, "run_times": ["structure search with the learned potential PET-MAD and D3 (92 atoms): 91 s on 16 vCPUs (Intel Xeon).", "r²SCAN+rVV10 relaxation of a slab in our DFT code, 3 runs (32 to 92 atoms): 63 to 715 s each on 16 vCPUs (AMD EPYC, Intel Xeon).", "r²SCAN+rVV10 single point of a slab in our DFT code, 3 runs (32 to 92 atoms): 29 to 198 s each on 16 vCPUs (AMD EPYC, Intel Xeon)."]}